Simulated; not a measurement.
{"series": "Permittivity and gap: perovskite ATiO₃ with 1 Bi for A and 1 Li for A in 8 formula units, in the lowest arrangement found, stress-free", "what_changes": "A", "about": "These values are gathered from the members' own records, and the series may have further members that aren't given here. A pair of members is compared in the methods that have both. The methods disagree on it if two put it in opposite orders, each by more than any stated margin, and it's otherwise too close to tell if one is within that margin. Signs are counted likewise. A percentage is null where the mean size is within the margin. Agreement between methods doesn't show that they're right.", "quantities": [{"quantity": "1000 over the mean static permittivity", "methods_and_checks": [{"for": ["Ba"], "about": "DFT in VASP at 0 K, in small ordered cells, from structures that the learned potential PET-MAD proposed. Each functional has its own relaxations. A ferroelectric cell's permittivity is that of one frozen domain. So a dopant or strain that makes it more polar can lower it here, and yet raise it at room temperature, by bringing the Curie point nearer. No such permittivity has a check against measurements. Of the checks against measurements that bear on such cells, r²SCAN+rVV10 passed 2 and missed 3, as the members' records say. It missed the check of changes with doping and alloying. A doped cell is one arrangement in one shape of cell, either of which can decide the sign of a change."}, {"for": ["Ca"], "about": "DFT in VASP at 0 K, in small ordered cells, from structures that the learned potential PET-MAD proposed. Each functional has its own relaxations. A ferroelectric cell's permittivity is that of one frozen domain. So a dopant or strain that makes it more polar can lower it here, and yet raise it at room temperature, by bringing the Curie point nearer. No such permittivity has a check against measurements. Of the checks against measurements that bear on such cells, r²SCAN+rVV10 passed 2 and missed 3, as the members' records say. It missed the check of changes with doping and alloying. A doped cell is one arrangement in one shape of cell, either of which can decide the sign of a change. Undoped CaTiO₃'s permittivity in r²SCAN+rVV10 is about 290 to 590 along its axes, against a measured 170 at room temperature (quoted by Železný and others)."}, {"for": ["Sr"], "about": "DFT in VASP at 0 K, in small ordered cells, from structures that the learned potential PET-MAD proposed. Each functional has its own relaxations. A ferroelectric cell's permittivity is that of one frozen domain. So a dopant or strain that makes it more polar can lower it here, and yet raise it at room temperature, by bringing the Curie point nearer. No such permittivity has a check against measurements. Of the checks against measurements that bear on such cells, r²SCAN+rVV10 passed 2 and missed 3, as the members' records say. It missed the check of changes with doping and alloying. A doped cell is one arrangement in one shape of cell, either of which can decide the sign of a change. Undoped SrTiO₃ is slightly ferroelectric here in r²SCAN+rVV10 and PBEsol, but not in the LDA, so a change that undoes this can raise its permittivity. The real crystal isn't polar even when cold, because of its ions' quantum motion, which is left out here."}], "members": [{"member": "Ba", "note": "As the cell repeats, its added Li and Bi atoms form endless rows of sites under 4 Å apart. By formal charges, its ions' shifts give a polarisation in µC/cm² of 41.8 in r²SCAN+rVV10, 41.6 in PBEsol and 36.2 in the LDA. Its own record lists a doubt.", "r²SCAN+rVV10": 9.1, "PBEsol": 8.7, "LDA": 9.0}, {"member": "Ca", "note": "By formal charges, its ions' shifts give a polarisation in µC/cm² of 23.1 in r²SCAN+rVV10, 23.8 in PBEsol and 20.3 in the LDA. Its own record lists a doubt.", "r²SCAN+rVV10": 8.0, "PBEsol": 7.6, "LDA": 9.7}, {"member": "Sr", "note": "By formal charges, its ions' shifts give a polarisation in µC/cm² of 36.8 in r²SCAN+rVV10, 38.9 in PBEsol and 33.1 in the LDA. In the LDA a direction is too flat to resolve, so the value may be as low as 0. Its own record lists a doubt.", "r²SCAN+rVV10": 13.3, "PBEsol": 12.7, "LDA": 4.7}], "agreement": {"margin": 0.3, "all methods": {"on_each_member's_sign": {"agree": 3, "disagree": 0}, "on_each_pair's_order": {"agree": 0, "disagree": 3}}, "PBEsol against r²SCAN+rVV10": {"on_each_member's_sign": {"agree": 3, "disagree": 0}, "on_each_pair's_order": {"agree": 3, "disagree": 0}, "mean_difference": -0.467, "mean_absolute_difference_as_percent_of_the_mean_size": 4.6, "mean_absolute_difference_in_changes_between_members_as_percent_of_their_mean_size": 3.8}, "LDA against r²SCAN+rVV10": {"on_each_member's_sign": {"agree": 3, "disagree": 0}, "on_each_pair's_order": {"agree": 0, "disagree": 3}, "mean_difference": -2.33, "mean_absolute_difference_as_percent_of_the_mean_size": 34.2, "mean_absolute_difference_in_changes_between_members_as_percent_of_their_mean_size": 194.3}}}, {"quantity": "the permittivity between fields of ±1 MV/cm along the most polarisable axis", "methods_and_checks": ["DFT in VASP at 0 K, in small ordered cells, from structures that the learned potential PET-MAD proposed. Each functional has its own relaxations. Of the checks against measurements that bear on such cells, r²SCAN+rVV10 passed none and missed 1, as the members' records say. A doped cell is one arrangement in one shape of cell, either of which can decide the sign of a change."], "members": [{"member": "Ba", "note": "As the cell repeats, its added Li and Bi atoms form endless rows of sites under 4 Å apart. Its own record lists a doubt.", "r²SCAN+rVV10": 104.0, "PBEsol": 110.0, "LDA": 116.0}, {"member": "Ca", "note": "Its own record lists a doubt.", "r²SCAN+rVV10": 147.0, "PBEsol": 151.0, "LDA": 113.0}, {"member": "Sr", "note": "Its own record lists a doubt.", "r²SCAN+rVV10": 91.2, "PBEsol": 97.9, "LDA": 115.0}], "agreement": {"margin": 3.4, "all methods": {"on_each_member's_sign": {"agree": 3, "disagree": 0}, "on_each_pair's_order": {"agree": 0, "disagree": 0, "too_close_to_tell": 3}}, "PBEsol against r²SCAN+rVV10": {"on_each_member's_sign": {"agree": 3, "disagree": 0}, "on_each_pair's_order": {"agree": 3, "disagree": 0}, "mean_difference": 5.57, "mean_absolute_difference_as_percent_of_the_mean_size": 4.9, "mean_absolute_difference_in_changes_between_members_as_percent_of_their_mean_size": 4.8}, "LDA against r²SCAN+rVV10": {"on_each_member's_sign": {"agree": 3, "disagree": 0}, "on_each_pair's_order": {"agree": 0, "disagree": 0, "too_close_to_tell": 3}, "mean_difference": 0.6, "mean_absolute_difference_as_percent_of_the_mean_size": 20.4, "mean_absolute_difference_in_changes_between_members_as_percent_of_their_mean_size": 103.6}}}, {"quantity": "the gap, in eV", "methods_and_checks": ["DFT in VASP at 0 K, in small ordered cells, from structures that the learned potential PET-MAD proposed. Each functional has its own relaxations, but for the hybrids and any G₀W₀, which are on the r²SCAN+rVV10 structures. Of the checks against measurements that bear on such cells, HSE06 passed 1 and missed none, as the members' records say. A doped cell is one arrangement in one shape of cell, either of which can decide the sign of a change."], "members": [{"member": "Ba", "note": "As the cell repeats, its added Li and Bi atoms form endless rows of sites under 4 Å apart. Its own record lists a doubt.", "r²SCAN+rVV10": 2.28, "PBEsol": 1.91, "LDA": 1.89, "HSE06": 3.45, "dielectric-dependent hybrid": 3.46}, {"member": "Ca", "note": "Its own record lists a doubt.", "r²SCAN+rVV10": 2.5, "PBEsol": 2.17, "LDA": 2.07, "HSE06": 3.5, "dielectric-dependent hybrid": 3.48}, {"member": "Sr", "note": "Its own record lists a doubt.", "r²SCAN+rVV10": 2.45, "PBEsol": 2.05, "LDA": 2.07, "HSE06": 3.6, "dielectric-dependent hybrid": 3.6}], "agreement": {"margin": 0.02, "all methods": {"on_each_member's_sign": {"agree": 3, "disagree": 0}, "on_each_pair's_order": {"agree": 1, "disagree": 1, "too_close_to_tell": 1}}, "PBEsol against r²SCAN+rVV10": {"on_each_member's_sign": {"agree": 3, "disagree": 0}, "on_each_pair's_order": {"agree": 3, "disagree": 0}, "mean_difference": -0.367, "mean_absolute_difference_as_percent_of_the_mean_size": 15.2, "mean_absolute_difference_in_changes_between_members_as_percent_of_their_mean_size": 31.8}, "LDA against r²SCAN+rVV10": {"on_each_member's_sign": {"agree": 3, "disagree": 0}, "on_each_pair's_order": {"agree": 2, "disagree": 0, "too_close_to_tell": 1}, "mean_difference": -0.4, "mean_absolute_difference_as_percent_of_the_mean_size": 16.6, "mean_absolute_difference_in_changes_between_members_as_percent_of_their_mean_size": 22.7}, "HSE06 against r²SCAN+rVV10": {"on_each_member's_sign": {"agree": 3, "disagree": 0}, "on_each_pair's_order": {"agree": 2, "disagree": 1}, "mean_difference": 1.11, "mean_absolute_difference_as_percent_of_the_mean_size": 45.9, "mean_absolute_difference_in_changes_between_members_as_percent_of_their_mean_size": 77.3}, "dielectric-dependent hybrid against r²SCAN+rVV10": {"on_each_member's_sign": {"agree": 3, "disagree": 0}, "on_each_pair's_order": {"agree": 1, "disagree": 1, "too_close_to_tell": 1}, "mean_difference": 1.1, "mean_absolute_difference_as_percent_of_the_mean_size": 45.8, "mean_absolute_difference_in_changes_between_members_as_percent_of_their_mean_size": 90.9}}}]}